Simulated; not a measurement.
{"series": "Core levels after a step on hydroxylated β-Ga₂O₃(010), with 5.8 terminal OH and 5.8 bridging OH per nm²: M(NMe₂)₄ binds at O–H and loses NMe₂ as HNMe₂", "what_changes": "the central atom M", "about": "These values are gathered from the members' own records, and the series may have further members that aren't given here. A pair of members is compared in the methods that have both. The methods disagree on it if two put it in opposite orders, each by more than any stated margin, and it's otherwise too close to tell if one is within that margin. Signs are counted likewise. A percentage is null where the mean size is within the margin. Agreement between methods doesn't show that they're right.", "quantities": [{"quantity": "N 1s binding energy from the clean face's vacuum level, in eV", "methods_and_checks": ["Plane-wave PAW DFT in VASP 6.6.1, as the difference of total energies with and without a core hole, corrected on a surface for the hole's periodic images. Each functional takes the same structure, which r²SCAN+rVV10 in our DFT code relaxed, mostly from a learned potential's proposal. Each element's binding energies are tied to one measured line, so the functionals' agreement on their size shows little, and it's their changes between members that test them. The runs have a frozen core, and on our test molecules r²SCAN's 2p shifts of Al, Si, P and S were on average 6 to 7% larger than all-electron PySCF's, by up to 0.6 eV, and some metals' were off by as large a share or more. A small shift whose initial- and final-state parts nearly cancel can be off by a larger one. A member with unlike atoms of an element gives the sort that its note names. Unless the quantity names an element, that atom can be of another element from one member to the next, as the one that binds comes first. Outside metals each face has its own zero, its vacuum level, so a change of binding energy between faces includes that of their potentials, and spectra wouldn't show it as it stands. Members can differ in their site and coverage, and their own records have the known errors."], "members": [{"member": "Hf", "note": "1s of N in C6H18HfN3, bonded to 2 C and Hf, and to Ga of the surface; its own record has a doubt; its sort is unchecked against measurements", "r²SCAN": 402.68, "HSE06": 402.76, "PBEsol": 402.83}, {"member": "Ti", "note": "1s of N in C6H18N3Ti, bonded to 2 C and Ti, and to Ga of the surface; its own record has a doubt; its sort is unchecked against measurements", "r²SCAN": 402.81, "HSE06": 402.91, "PBEsol": 402.93}, {"member": "Zr", "note": "1s of N in C6H18N3Zr, bonded to 2 C and Zr, and to Ga of the surface; its own record has a doubt; its sort is unchecked against measurements", "r²SCAN": 402.65, "HSE06": 402.72, "PBEsol": 402.79}], "agreement": {"margin": 0.1, "all methods": {"on_each_member's_sign": {"agree": 3, "disagree": 0}, "on_each_pair's_order": {"agree": 1, "disagree": 0, "too_close_to_tell": 2}}, "HSE06 against r²SCAN": {"on_each_member's_sign": {"agree": 3, "disagree": 0}, "on_each_pair's_order": {"agree": 2, "disagree": 0, "too_close_to_tell": 1}, "mean_difference": 0.0833, "mean_absolute_difference_as_percent_of_the_mean_size": 0.0, "mean_absolute_difference_in_changes_between_members_as_percent_of_their_mean_size": 18.7}, "PBEsol against r²SCAN": {"on_each_member's_sign": {"agree": 3, "disagree": 0}, "on_each_pair's_order": {"agree": 1, "disagree": 0, "too_close_to_tell": 2}, "mean_difference": 0.137, "mean_absolute_difference_as_percent_of_the_mean_size": 0.0, "mean_absolute_difference_in_changes_between_members_as_percent_of_their_mean_size": 18.7}}}, {"quantity": "C 1s binding energy from the clean face's vacuum level, in eV", "methods_and_checks": ["Plane-wave PAW DFT in VASP 6.6.1, as the difference of total energies with and without a core hole, corrected on a surface for the hole's periodic images. Each functional takes the same structure, which r²SCAN+rVV10 in our DFT code relaxed, mostly from a learned potential's proposal. Each element's binding energies are tied to one measured line, so the functionals' agreement on their size shows little, and it's their changes between members that test them. The runs have a frozen core, and on our test molecules r²SCAN's 2p shifts of Al, Si, P and S were on average 6 to 7% larger than all-electron PySCF's, by up to 0.6 eV, and some metals' were off by as large a share or more. A small shift whose initial- and final-state parts nearly cancel can be off by a larger one. A member with unlike atoms of an element gives the sort that its note names. Unless the quantity names an element, that atom can be of another element from one member to the next, as the one that binds comes first. Outside metals each face has its own zero, its vacuum level, so a change of binding energy between faces includes that of their potentials, and spectra wouldn't show it as it stands. Members can differ in their site and coverage, and their own records have the known errors."], "members": [{"member": "Hf", "note": "1s of C in C6H18HfN3, bonded to 3 H and N; its own record has a doubt; its sort is unchecked against measurements", "r²SCAN": 290.06, "HSE06": 290.09, "PBEsol": 290.03}, {"member": "Ti", "note": "1s of C in C6H18N3Ti, bonded to 3 H and N; its own record has a doubt; its sort is unchecked against measurements", "r²SCAN": 290.52, "HSE06": 290.56, "PBEsol": 290.46}, {"member": "Zr", "note": "1s of C in C6H18N3Zr, bonded to 3 H and N; its own record has a doubt; its sort is unchecked against measurements", "r²SCAN": 290.15, "HSE06": 290.17, "PBEsol": 290.11}], "agreement": {"margin": 0.1, "all methods": {"on_each_member's_sign": {"agree": 3, "disagree": 0}, "on_each_pair's_order": {"agree": 2, "disagree": 0, "too_close_to_tell": 1}}, "HSE06 against r²SCAN": {"on_each_member's_sign": {"agree": 3, "disagree": 0}, "on_each_pair's_order": {"agree": 2, "disagree": 0, "too_close_to_tell": 1}, "mean_difference": 0.03, "mean_absolute_difference_as_percent_of_the_mean_size": 0.0, "mean_absolute_difference_in_changes_between_members_as_percent_of_their_mean_size": 4.3}, "PBEsol against r²SCAN": {"on_each_member's_sign": {"agree": 3, "disagree": 0}, "on_each_pair's_order": {"agree": 2, "disagree": 0, "too_close_to_tell": 1}, "mean_difference": -0.0433, "mean_absolute_difference_as_percent_of_the_mean_size": 0.0, "mean_absolute_difference_in_changes_between_members_as_percent_of_their_mean_size": 6.5}}}, {"quantity": "shift from the substrate's own line, of a surface atom that the species has changed, in eV", "methods_and_checks": ["Plane-wave PAW DFT in VASP 6.6.1, as the difference of total energies with and without a core hole, corrected on a surface for the hole's periodic images. Each functional takes the same structure, which r²SCAN+rVV10 in our DFT code relaxed, mostly from a learned potential's proposal. Each element's binding energies are tied to one measured line, so the functionals' agreement on their size shows little, and it's their changes between members that test them. The runs have a frozen core, and on our test molecules r²SCAN's 2p shifts of Al, Si, P and S were on average 6 to 7% larger than all-electron PySCF's, by up to 0.6 eV, and some metals' were off by as large a share or more. A small shift whose initial- and final-state parts nearly cancel can be off by a larger one. A member with unlike atoms of an element gives the sort that its note names. Unless the quantity names an element, that atom can be of another element from one member to the next, as the one that binds comes first. Outside metals each face has its own zero, its vacuum level, so a change of binding energy between faces includes that of their potentials, and spectra wouldn't show it as it stands. Members can differ in their site and coverage, and their own records have the known errors."], "members": [{"member": "Hf", "note": "1s of surface O bonded to H and Ga, and to Hf of the species; the mean of 1 at 0.63 and 1 at 1.41 in r²SCAN; its own record has a doubt; its sort is unchecked against measurements", "r²SCAN": 1.02, "HSE06": 1.0, "PBEsol": 0.95}, {"member": "Ti", "note": "1s of surface O bonded to 2 Ga, and to Ti of the species; its own record has a doubt; its sort is unchecked against measurements", "r²SCAN": -0.71, "HSE06": -0.71, "PBEsol": -0.69}, {"member": "Zr", "note": "1s of surface O bonded to H and Ga, and to Zr of the species; the mean of 1 at 0.60 and 1 at 1.33 in r²SCAN; its own record has a doubt; its sort is unchecked against measurements", "r²SCAN": 0.97, "HSE06": 0.96, "PBEsol": 0.89}], "agreement": {"margin": 0.1, "all methods": {"on_each_member's_sign": {"agree": 3, "disagree": 0}, "on_each_pair's_order": {"agree": 2, "disagree": 0, "too_close_to_tell": 1}}, "HSE06 against r²SCAN": {"on_each_member's_sign": {"agree": 3, "disagree": 0}, "on_each_pair's_order": {"agree": 2, "disagree": 0, "too_close_to_tell": 1}, "mean_difference": -0.01, "mean_absolute_difference_as_percent_of_the_mean_size": 1.1, "mean_absolute_difference_in_changes_between_members_as_percent_of_their_mean_size": 1.2}, "PBEsol against r²SCAN": {"on_each_member's_sign": {"agree": 3, "disagree": 0}, "on_each_pair's_order": {"agree": 2, "disagree": 0, "too_close_to_tell": 1}, "mean_difference": -0.0433, "mean_absolute_difference_as_percent_of_the_mean_size": 6.3, "mean_absolute_difference_in_changes_between_members_as_percent_of_their_mean_size": 5.8}}}]}